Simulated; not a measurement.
{"formula": "VRuIr2", "space_group": "P4/mmm", "property": "plasma frequency and Fermi velocity", "method": {"name": "r²SCAN", "program": "The DFT code and BoltzTraP2 26.3.1", "known_error": "In our tests on 28 metals, its plasma frequencies missed the measured ones by 13% in the median and were mostly too high, most of all in the magnets Fe and FeSn, at 1.7 and 2.6 times the measured."}, "notes": ["BoltzTraP2 interpolated the bands from 810 irreducible k-points. The sums over the Fermi surface are at 300 K, without spin–orbit coupling. The plasma frequency is Drude's, unscreened. All electrons are taken to have one mean free path λ, which isn't calculated. Correlations that make electrons heavier are left out."], "values": {"plasma_frequency_eV": 6.1, "rms_fermi_velocity_1e5_m_per_s": 5.48, "resistivity_times_mean_free_path_1e-16_ohm_m2": 7.67, "lowest_plasma_frequency_eV": 5.98, "highest_plasma_frequency_eV": 6.33, "resistivity_times_mean_free_path_along_best_axis_1e-16_ohm_m2": 7.15, "resistivity_times_mean_free_path_along_worst_axis_1e-16_ohm_m2": 7.95}, "structure": {"cell": {"a": 3.798, "c": 3.795}, "sites": [["V", "1a", 0, 0, 0], ["Ru", "1c", 0.5, 0.5, 0], ["Ir", "2e", 0, 0.5, 0.5]], "relaxed_in": "r²SCAN", "starting_structure": "a calculated one from the Alexandria database"}, "ground_state": {"method": "r²SCAN", "program": "dft", "energy_above_hull_meV_per_atom": 2, "magnetic_order": "none"}, "notes_on_the_results": {"notes": ["The plasma frequency is 5.98 eV in the ab plane and 6.33 along c, with a root mean square of 6.10. On their own k-mesh, these sums have 0.65 states per eV and atom at the Fermi level.", "The resistivity times λ is 7.95 × 10⁻¹⁶ Ω m² in the ab plane and 7.15 along c, with a harmonic mean of 7.67."]}, "run_times": {"this_property": ["r²SCAN single point with band energies, 5 runs (4 atoms, 864 k-points): from 9 s (bands at 135 k-points) to 14 s (bands at 810 k-points) on 4 vCPUs (AMD EPYC), summing to 59 s.", "BoltzTraP2, band interpolation and Boltzmann transport, 3 runs (4 atoms, 8 bands): from 11 s (322 irreducible k-points) to 16 s (810 irreducible k-points) on 4 vCPUs (AMD EPYC), summing to 40 s.", "Together these used 6.6 vCPU-minutes."]}}